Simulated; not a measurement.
{"formula": "YTiO3", "space_group": "Pnma", "property": "relaxed structure and ground state", "method": {"name": "r²SCAN", "program": "dft", "in_general": "The crystal is relaxed with density functional theory in a plane-wave PAW code, using r²SCAN, a meta-GGA functional, with spin. DFT starts from a learned potential's guess (PET-MAD or PET-OMat) where that lies near the starting structure, and from the starting structure too where the guess goes far. A few collinear magnetic orders are tried wherever a moment survives, and the relaxation keeps the starting symmetry unless such an order lowers it. All this is at 0 K, for perfectly ordered crystals, without zero-point energy, spin–orbit coupling, a Hubbard U or long-range dispersion forces."}, "values": {"volume_Å3_per_atom": 11.5, "density_g_per_cm3": 5.33, "formation_energy_eV_per_atom": -3.532, "cohesive_energy_eV_per_atom": 7.0, "band_gap_eV": 0.13, "least_direct_gap_eV": 0.29, "magnetic_order": "ferromagnetic", "net_spin_moment_μB_per_formula_unit": 1.0, "largest_atomic_spin_moment_μB": 0.65}, "structure": {"cell": {"a": 5.708, "b": 7.597, "c": 5.305}, "sites": [["Y", "4c", 0.0752, 0.25, 0.4761], ["Ti", "4a", 0, 0, 0], ["O", "4c", 0.4567, 0.25, 0.6227], ["O", "8d", 0.1925, 0.5573, 0.6904]], "relaxed_in": "r²SCAN", "starting_structure": "a measured one from the Crystallography Open Database", "before_relaxation": {"space_group": "Pnma", "cell": {"a": 5.689, "b": 7.609, "c": 5.335}, "sites": [["Y", "4c", 0.0734, 0.25, 0.4789], ["Ti", "4a", 0, 0, 0], ["O", "4c", 0.4575, 0.25, 0.6209], ["O", "8d", 0.1906, 0.5582, 0.6903]]}}, "measured": ["Measured at 293 K: a = 5.689 Å, b = 7.609 Å and c = 5.335 Å (Hester et al., Acta Crystallographica B, 1997; COD 2101923). The relaxed volume is 0.4% smaller. In the measured cell, the relaxed fractional coordinates put every atom within 0.02 Å of its measured place."], "notes_on_the_results": {"notes": ["Relaxed YTiO₃: space group Pnma, 20 atoms in the primitive cell, 11.50 Å³ per atom, 5.33 g/cm³", "Neighbours: Y has 8 O at 2.23 to 2.68 Å [1 more O at 3.25 Å]. Ti has 6 O (4 at 2.02 and 2 at 2.07 Å) [TiO₆ octahedron, angles 86 to 94°]. O1 has 2 Ti at 2.02 Å (140° apart) and 2 Y at 2.23 and 2.31 Å. O2 has 2 Ti at 2.02 and 2.07 Å (144° apart) and 3 Y (1 at 2.29, 1 at 2.49 and 1 at 2.68 Å). The shortest Y–Ti distance is 3.08 Å, Y–Y 3.73 Å and Ti–Ti 3.80 Å.", "Formation energy: −3.532 eV per atom, from hcp Y (space group P6_3/mmc, ferromagnetic in r²SCAN, unlike the real metal; the moments lower it by about 40 meV per atom), ω-Ti (space group P6/mmm, lower in r²SCAN than its usual form) and O₂ molecules.", "Magnetism: ferromagnetic, with a net moment of 1.00 μB per formula unit (μ₀M = 0.203 T). The pairs that O bridges at over 140° are Ti–O–Ti at 3.90 Å (144°). The moments within atomic spheres, whose radii are about 0.4 of each atom's shortest bond and so grow with it, are Ti 0.65 μB.", "This is the lowest state found from 18 collinear starts. On the structure relaxed from parallel spins, rougher runs with fewer k-points give the states these energies in meV per Ti, by the share of Ti–Ti pairs that are opposed: parallel, 0; half at 3.80 Å, none at 3.90 Å and none at 5.31 Å, +4.8; all at 3.80 Å, none at 3.90 Å and none at 5.31 Å, +10.3; none at 3.80 Å, half at 3.90 Å and all at 5.31 Å, +18.6; none at 3.80 Å, all at 3.90 Å and none at 5.31 Å, +41. With each relaxed and with the full k-points, the best other state of short period lies 10.2 meV per Ti higher. An order that turns over less often, as with two layers up and two down, or unevenly, as with one spin in four, lies closer to parallel spins, at +4.9 meV per Ti with the full k-points, but isn't counted as the best other state. The list leaves out further states, from +19.5 up.", "Band gap (r²SCAN): 0.13 eV, indirect, from a point near k = (0.42, 0.45, 0) to Γ. Both edges belong to the majority spin. The least direct gap within one spin is 0.29 eV, at a point near k = (0, 0.17, 0). Here k is in the reciprocal axes of the conventional cell."]}, "run_times": {"this_calculation": ["r²SCAN single point, 5 runs (20 atoms): from 7 s (72 k-points, light settings) to 30 s (36 k-points, spin-polarised) on 4 vCPUs, summing to 98 s.", "r²SCAN single point, 21 runs (spin-polarised): from 7 s (20 atoms, 72 k-points, light settings) to 40 s (40 atoms, 100 k-points) on 16 vCPUs, summing to 7.7 min.", "r²SCAN relaxation, 2 runs (20 atoms, spin-polarised): 2.4 min (200 k-points, 4 steps) and 2.5 min (180 k-points, 7 steps) on 16 vCPUs (Intel Xeon).", "r²SCAN single point with band energies, 3 runs (20 atoms, 200 k-points, spin-polarised): from 14 s (bands at 13 k-points) to 42 s (bands at 117 k-points) on 16 vCPUs, summing to 71 s.", "Together these used 3.8 vCPU-hours."]}}